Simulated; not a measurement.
{"formula": "Mg2AuZn3", "space_group": "R-3m", "property": "relaxed structure and formation energy", "method": {"name": "r²SCAN", "program": "our DFT code", "known_error": "On alloys and other crystals with few anions or none in our tests, it missed measured formation enthalpies by 0.05 eV per atom and volumes by 1.5% on average. Its competing phases and elements may have used any of our builds. Put on one zero, their energies agreed within 0.13 meV per atom in nine of ten, but about one magnetic run in fifty ended in another state."}, "notes": ["A learned potential took the relaxation's first steps, and DFT finished it. No distortion of lower symmetry was looked for, except any that an order of spins or orbitals brings, so the crystal may be unstable against one.", "The values with spin–orbit coupling rest on a further run, with no atom moved. All the others leave it out. In our tests on six compounds, our DFT code and VASP differed by 0.01 eV per atom on average in the coupling's effect on the formation energy.", "The hull is built from a list of measured and predicted phases of these elements, in the same method. Most of those were relaxed by a learned potential and then loosely by DFT, which in a few left the potential's cell as it was.", "In our tests the cohesive energies of 22 transition metals missed by 0.4 eV per atom on average, and a compound carries its elements' errors in proportion.", "The states at the Fermi level are averaged over about 0.1 eV.", "The formation energy is relative to hcp Mg, fcc Au and hcp Zn."], "structure": {"cell": {"a": 5.138, "c": 13.031}, "sites": [["Mg", "6c", 0, 0, 0.374], ["Au", "3a", 0, 0, 0], ["Zn", "9d", 0.5, 0, 0.5]], "relaxed_in": "r²SCAN", "before_relaxation": {"source": "a guess, made by putting other elements into another crystal's structure, and relaxing or resizing it with learned potentials", "space_group": "R-3m", "cell": {"a": 5.124, "c": 13.087}, "sites": [["Mg", "6c", 0, 0, 0.3747], ["Au", "3a", 0, 0, 0], ["Zn", "9d", 0.5, 0, 0.5]]}}, "values": {"formation_energy_eV_per_atom": -0.299, "energy_above_hull_meV_per_atom": 0, "cohesive_energy_eV_per_atom": 2.18, "band_gap_eV": 0.0, "states_at_fermi_level_per_eV_per_atom": 0.22, "unenhanced_sommerfeld_coefficient_mJ_per_K2_per_mol_of_atoms": 0.52, "density_g_per_cm3": 7.39, "volume_Å3_per_atom": 16.55, "magnetic_order": "none", "formation_energy_with_spin_orbit_eV_per_atom": -0.309, "band_gap_with_spin_orbit_eV": 0.0, "states_at_fermi_level_with_spin_orbit_per_eV_per_atom": 0.22, "dimensions_of_bonding": 3, "is_polar": false, "nearest_neighbours_Å": {"Zn–Zn": 2.57, "Au–Zn": 2.63, "Mg–Au": 3.01}, "neighbours": {"Mg": "3 Au at 3.01 Å, 9 Zn (6 at 3.05 and 3 at 3.08 Å) and 4 Mg (3 at 3.15 and 1 at 3.28 Å)", "Au": "6 Zn at 2.63 Å and 6 Mg at 3.01 Å [icosahedron]", "Zn": "4 Zn at 2.57 Å, 2 Au at 2.63 Å and 6 Mg (4 at 3.05 and 2 at 3.08 Å) [icosahedron]"}, "lowest_mixture_of_other_formulas": [{"formula": "MgZn2", "space_group": "P6_3/mmc", "share_of_atoms": 0.5, "formation_energy_eV_per_atom": -0.165, "structure_is_from": "the Materials Project"}, {"formula": "MgAuZn", "space_group": "Cmcm", "share_of_atoms": 0.5, "formation_energy_eV_per_atom": -0.421, "structure_is_from": "Alexandria"}], "energy_above_that_mixture_meV_per_atom": -6}, "notes_on_the_results": {"notes": ["Learned potentials relaxed some other structures of this formula and put them higher, and DFT didn't calculate them, so one may still be lower. The nearest is in space group Fmmm, and is estimated to lie about 40 meV per atom higher.", "The relaxed crystal is itself among the listed phases, one built by analogy with a form of Mg₂RhZn₃.", "No lower state came from starting with parallel spins."]}, "run_times": {"relaxation_and_ground_state": ["The learned potential PET-MAD, first guess at the structure, which DFT may not use (6 atoms): 13 s on 4 vCPUs (Intel Xeon).", "Our DFT code, r²SCAN single point, 5 runs (6 atoms): from 6 s (7×7×7 k-mesh, light settings) to 12 s (1,024 k-points) on 4 vCPUs (AMD EPYC), summing to 45 s.", "Our DFT code, r²SCAN relaxation (6 atoms, 432 k-points, 4 steps): 11 s on 4 vCPUs (AMD EPYC).", "Our DFT code, r²SCAN relaxation (6 atoms, 1,024 k-points, 4 steps): 10 s on 16 vCPUs (AMD EPYC).", "Our DFT code, r²SCAN single point with band energies (6 atoms, 448 k-points, bands at 247 k-points): 17 s on 4 vCPUs (AMD EPYC).", "Our DFT code, r²SCAN single point with density of states (6 atoms, 6×6×6 k-mesh, 12×12×12 k-mesh for the density of states): 12 s on 4 vCPUs (AMD EPYC).", "Our DFT code, r²SCAN+SOC single point with density of states (6 atoms, 6×6×6 k-mesh, 12×12×12 k-mesh for the density of states): 13 s on 16 vCPUs (AMD EPYC).", "Together these used 13 vCPU-minutes."]}}